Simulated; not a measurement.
{"formula": "CsSrCl3", "space_group": "Pm-3m", "property": "orbital make-up of the electronic states", "method": {"name": "r²SCAN+rVV10, with Löwdin's projections of the states", "program": "our DFT code", "known_error": "In our tests on 61 crystals, our DFT code and VASP agreed within 0.05 eV on a centre and 1 point on a share nine times in ten, but another choice of orbitals often changes a share by 10 to 60% of itself, and typically moves a centre by 0.1 eV, or by 0.3 for an early metal's d and 0.7 for a metal's p."}, "notes": ["Our DFT code projects the states on free atoms' orbitals, made orthogonal by Löwdin's method, and our own script averages over energy, so counts and shares are approximate.", "A shell's centre is the mean energy of the middle 80% of its filled states, over all its element's atoms, and its marks are the means around their 10% and 90% points. Its count includes its share of the bonds, so a formally empty shell has one too.", "Energies are from the valence-band top, and states are counted down to −17 eV. A shell may have gaps between its marks, so its centre is a mean and needn't be a level. Weight in a distant band can pull a mark far out, and the centre too.", "The shares of the highest filled and the lowest empty state are means over any states that are degenerate with them. Those within 0.3 eV can differ, since a flatter band nearby can outweigh that state.", "The empty d shell of Sr is projected on for the shares, and not for the counts.", "The empty d shell of Cs isn't projected on, so the other atoms' shares take in part of that weight.", "The d shell of Sr is wide enough to take in part of the neighbours' states, so its weight in the filled states can be too high.", "These states are calculated without spin–orbit coupling, which would split Cs 5p.", "The remaining notes are on the crystal's structure and ground state.", "The gap of a halide in r²SCAN+rVV10 is typically 25 to 35% too narrow, by our tests."], "caution": "Some of these results are doubtful; see the notes after them.", "structure": {"cell": {"a": 5.624}, "sites": [["Cs", "1a", 0, 0, 0], ["Sr", "1b", 0.5, 0.5, 0.5], ["Cl", "3c", 0, 0.5, 0.5]], "relaxed_in": "r²SCAN+rVV10", "starting_structure": "a calculated one from the Materials Cloud three-dimensional crystals database, as copied in the data set Massive Atomic Diversity"}, "values": {"filled_shells": {"Cs 5p": {"electrons_per_atom": 6.0, "centre_eV": -6.12, "lower_mark_eV": -6.2, "upper_mark_eV": -6.1}, "Cl 3p": {"electrons_per_atom": 5.8, "centre_eV": -0.76, "lower_mark_eV": -1.4, "upper_mark_eV": -0.2}}, "shares_within_0.3_eV_of_the_valence_band_top_percent": {"Cl 3p": 99, "the rest": 1}, "shares_within_0.3_eV_of_the_conduction_band_bottom_percent": {"Cl 3p": 1, "the rest": 98}, "shares_of_the_highest_filled_state_percent": {"Cl 3p": 100}, "shares_of_the_lowest_empty_state_percent": {"the rest": 100}}, "ground_state": {"method": "r²SCAN+rVV10", "program": "our DFT code", "energy_above_hull_meV_per_atom": 36, "magnetic_order": "none"}, "notes_on_the_results": {"notes": ["The highest energy at which Cs 5p holds most of the states is −6.07 eV, and the next band begins 4.00 eV above that.", "The rest of the states lies in shells that aren't named, such as most elements' outer s, or in no orbital, as between the atoms. At the conduction-band bottom it is so large that the named shells are a poor description. Most metals' empty p shells aren't projected on, so their neighbours' counts and shares take in part of that weight.", "The remaining notes are on the crystal's structure and ground state.", "Another structure of this formula, one from the Materials Project in space group Pnma, lies 17 meV per atom below the crystal."]}, "run_times": {"this_property": ["Our DFT code, r²SCAN+rVV10 single point with density of states, 2 runs (5 atoms, 5×5×5 k-mesh, 10×10×10 k-mesh for the density of states): 14 to 15 s each on 4 vCPUs (AMD EPYC).", "Of these, the runs added for the analysis of the shells (methods run: r²SCAN+rVV10) used 56 vCPU-seconds.", "Of these, the runs added for the analysis of the band edges (methods run: r²SCAN+rVV10) used 60 vCPU-seconds.", "A calculation may also rest on runs that weren't added for it."]}}